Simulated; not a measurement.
{"formula": "C6H8N2", "space_group": "P2_1/c", "property": "relaxed structure and formation energy", "method": {"name": "r²SCAN+rVV10", "program": "dft", "known_error": "On molecular and organic crystals with hydrogen in our tests, none with a Hubbard U, it put 14 formation energies 0.1 eV per atom below their measured enthalpies, and made volumes 5% too small, on average. Its competing phases and elements may have used any of our builds. Put on one zero, their energies agreed within 0.13 meV per atom in nine of ten, but about one magnetic run in fifty ended in another state."}, "notes": ["The hull is built from a list of measured and predicted phases of these elements, in the same method. Most of those were relaxed by a learned potential and then loosely by DFT, which in a few left the potential's cell as it was.", "The formation energy leaves out zero-point energy, which matters with so much hydrogen.", "The cohesive energy is relative to free atoms, and not to free molecules.", "An organic compound can lie far above the hull and still keep, since its bonds change only over high barriers.", "The groups are judged by their atoms' distances, and leave out bonds to metals.", "A label such as C1 counts that element's sites, in the structure's order.", "The formation energy is relative to graphite, H₂ molecules and N₂ molecules.", "In a crystal of molecules, the gap in r²SCAN+rVV10 was typically 35 to 45% narrower than by G₀W₀ in our tests."], "values": {"formation_energy_eV_per_atom": -0.057, "energy_above_hull_meV_per_atom": 165, "cohesive_energy_eV_per_atom": 4.72, "band_gap_eV": 2.78, "gap_is_direct": false, "least_direct_gap_eV": 2.98, "density_g_per_cm3": 1.33, "volume_Å3_per_atom": 8.44, "magnetic_order": "none", "covalent_groups_of_non_metals_per_formula_unit": {"C6H8N2": 1}, "dimensions_of_bonding": 0, "is_polar": false, "nearest_neighbours_Å": {"C–H": 1.09, "C–N": 1.33}, "neighbours": {"C1": "1 H at 1.09 Å, 1 N at 1.33 Å and 1 C at 1.40 Å (N–C–C 123°)", "C2": "1 N at 1.34 Å and 2 C at 1.40 and 1.49 Å", "C3": "3 H at 1.09 Å and 1 C at 1.49 Å", "H1, H2, H3 and H4": "1 C at 1.09 Å", "N": "2 C at 1.33 and 1.34 Å (117° apart)"}, "lowest_mixture_of_other_formulas": [{"formula": "NH3", "space_group": "P2_13", "share_of_atoms": 0.5, "formation_energy_eV_per_atom": -0.365, "structure_is_from": "the Materials Project"}, {"formula": "C", "share_of_atoms": 0.344}, {"formula": "CH4", "space_group": "I-43m", "share_of_atoms": 0.156, "formation_energy_eV_per_atom": -0.258, "structure_is_from": "the Materials Project"}], "energy_above_that_mixture_meV_per_atom": 165}, "measured": ["Measured at 183 K: a = 5.702 Å, b = 5.048 Å, c = 10.756 Å and β = 106.32° (Thalladi et al., New Journal of Chemistry, 2000; COD 7051298). The relaxed volume is 9.1% smaller. In the measured cell, the relaxed fractional coordinates put every atom but H within 0.11 Å of its measured place, and every H within 0.25 Å. A measured place of H is often rough, above all where it was found with X-rays, which hardly see H and put it too near the atom that it is bonded to.", "Measured: volume 9.21 Å³/atom (296 K, diffraction).", "Measured: volume 9.55 Å³/atom (294 K, diffraction)."], "structure": {"cell": {"a": 5.441, "b": 4.861, "c": 10.626, "beta": 106.1}, "sites": [["C", "4e", 0.0217, 0.0473, 0.125], ["C", "4e", 0.1771, 0.1869, 0.0612], ["C", "4e", 0.3709, 0.1078, 0.631], ["H", "4e", 0.0433, 0.0863, 0.2284], ["H", "4e", 0.333, 0.594, 0.0845], ["H", "4e", 0.3717, 0.0901, 0.7334], ["H", "4e", 0.4383, 0.6678, 0.8735], ["N", "4e", 0.1533, 0.1368, 0.9345]], "relaxed_in": "r²SCAN+rVV10", "before_relaxation": {"source": "a measured one from the Crystallography Open Database", "space_group": "P2_1/c", "cell": {"a": 5.702, "b": 5.048, "c": 10.756, "beta": 106.32}, "sites": [["C", "4e", 0.0279, 0.0429, 0.1236], ["C", "4e", 0.1716, 0.1776, 0.0601], ["C", "4e", 0.3606, 0.126, 0.6283], ["H", "4e", 0.0522, 0.0784, 0.214], ["H", "4e", 0.3211, 0.5484, 0.0878], ["H", "4e", 0.3632, 0.1154, 0.7197], ["H", "4e", 0.4785, 0.6824, 0.8778], ["N", "4e", 0.1426, 0.1333, 0.9336]]}}, "notes_on_the_results": {"notes": ["DFT reaches this structure both by itself and after a learned potential has taken the relaxation's first steps. No distortion of lower symmetry was looked for, except any that an order of spins or orbitals brings, so the crystal may be unstable against one.", "Its volume ends 9% smaller than in the measured structure from which it began. The calculation leaves out thermal and zero-point expansion.", "The strongest bonds, judged by their lengths, form separate C₆H₈N₂ groups, and the shortest contact between those is H–H at 2.49 Å. Between atoms other than H it is C–C at 3.51 Å.", "Another structure of this formula, a measured one (COD 2236849) in space group P2_1/c too, made of separate C₆H₈N₂ molecules whose atoms are bonded differently, lies 43 meV per atom below the crystal. That structure has a formation energy of −0.100 eV per atom and 8.7 Å³ per atom, and is listed with 64 atoms in its primitive cell. On its own mesh of k-points, that structure's gap is 3.3 eV in r²SCAN+rVV10.", "The relaxed crystal is itself among the listed phases, and the Materials Project or the COD lists a sample in its space group.", "No moments survive from a start with parallel spins.", "The band gap is indirect, from the zone-boundary point k = (0.5, 0, 0) to Γ. The least direct gap lies at the zone-boundary point k = (0.5, 0, 0). Here k is in the reciprocal axes of the conventional cell."]}, "run_times": {"relaxation_and_ground_state": ["The learned potential PET-MAD, first guess at the structure, which DFT may not use (32 atoms): 17 s on 4 vCPUs (AMD EPYC).", "r²SCAN+rVV10 single point, 2 runs (32 atoms, 36 k-points, spin-polarised): 5 to 7 s each on 16 vCPUs (AMD EPYC).", "r²SCAN+rVV10 relaxation, 5 runs (32 atoms): from 7 s (40 k-points, 2 steps) to 16 s (36 k-points, 14 steps) on 16 vCPUs (AMD EPYC), summing to 56 s.", "r²SCAN+rVV10 single point with band energies, 2 runs (32 atoms, 40 k-points): 6 s (bands at 22 k-points) and 8 s (bands at 96 k-points) on 16 vCPUs (AMD EPYC).", "Together these used 23 vCPU-minutes."]}}